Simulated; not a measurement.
{"formula": "AgSbS", "space_group": "Pnma", "property": "electric field gradients and quadrupole couplings", "method": {"name": "r²SCAN+rVV10", "program": "dft", "known_error": "In our tests on 74 crystals, 83 quadrupole couplings of various elements lay typically 10% from the measured ones, and within 25% four times in five, though small ones can be far off."}, "notes": ["The gradients are for atoms at rest. Vzz is the tensor's principal value of largest size. A coupling is the size of eQVzz/h, for the isotope's tabulated quadrupole moment Q (Stone, IAEA, INDC(NDS)-0833, 2021).", "Spin–orbit coupling is left out, which can move the gradients at and beside Sb. In our tests it moved some heavy elements' by next to nothing, and Bi's in Bi₂Se₃ by over half.", "The remaining notes are on the crystal's structure and ground state.", "The ground state's two gaps alone don't show whether spin–orbit coupling has inverted the bands.", "r²SCAN+rVV10 puts Cu's and Ag's filled d levels too high, so such a compound's gap is typically 0.6 to 1.1 eV too narrow, and can close."], "caution": "Some of these results are doubtful; see the notes after them.", "values": {"sites": {"Ag": {"Vzz_1e21_V_per_m2": 7.97, "asymmetry": 0.17}, "Sb": {"Vzz_1e21_V_per_m2": 21.3, "asymmetry": 0.92, "Vzz_axis": "at 18° to its shortest bond (to S)", "isotope": "121Sb", "quadrupole_coupling_size_MHz": 280, "highest_NQR_line_MHz": 75.1}, "S": {"Vzz_1e21_V_per_m2": 13.1, "asymmetry": 0.03, "isotope": "33S", "quadrupole_coupling_size_MHz": 21.9, "highest_NQR_line_MHz": 11.0}}}, "structure": {"cell": {"a": 12.358, "b": 4.201, "c": 6.147}, "sites": [["Ag", "4c", 0.1783, 0.25, 0.0322], ["Sb", "4c", 0.0155, 0.25, 0.3434], ["S", "4c", 0.3328, 0.25, 0.3035]], "relaxed_in": "r²SCAN+rVV10", "starting_structure": "a calculated one from the Alexandria database"}, "ground_state": {"method": "r²SCAN+rVV10", "program": "dft", "energy_above_hull_meV_per_atom": 72, "magnetic_order": "none"}, "notes_on_the_results": {"notes": ["By Löwdin's projections, Sb's p orbital along the axis of Vzz holds 0.79 electrons, and the two across it 1.11 each on average. These counts move charge from anions to cations, so they compare only between sites with like neighbours, and to about 0.03 electron. In our tests such counts followed large changes of a gradient, but not always those of about 10%.", "Where the asymmetry is near 1, Vzz's sign and axis say little."]}, "run_times": {"this_property": ["r²SCAN+rVV10 single point with electric field gradients (12 atoms, 150 k-points): 23 s on 4 vCPUs (AMD EPYC).", "r²SCAN+rVV10 single point (12 atoms, 150 k-points): 21 s on 4 vCPUs (AMD EPYC).", "Together these used 2.9 vCPU-minutes."]}}